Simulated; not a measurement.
{"formula": "HfMn10Si2", "space_group": "Cmcm", "property": "relaxed structure and formation energy", "method": {"name": "r²SCAN", "program": "dft", "known_error": "On magnetic metals in our tests, it missed measured formation enthalpies by 0.08 eV per atom and volumes by 2% on average. Its competing phases and elements may have used any of our builds. Put on one zero, their energies agreed within 0.13 meV per atom in nine of ten, but about one magnetic run in fifty ended in another state."}, "notes": ["A learned potential took the relaxation's first steps, and DFT finished it. No distortion of lower symmetry was looked for, except any that an order of spins or orbitals brings, so the crystal may be unstable against one.", "The values with spin–orbit coupling rest on a further run, with no atom moved and the spins started along c. All the others leave it out.", "The hull is built from a list of measured and predicted phases of these elements, in the same method. Most of those were relaxed by a learned potential and then loosely by DFT, which in a few left the potential's cell as it was.", "In our tests the cohesive energies of 22 transition metals missed by 0.4 eV per atom on average, and a compound carries its elements' errors in proportion.", "The states at the Fermi level are averaged over about 0.1 eV.", "A label such as Mn1 counts that element's sites, in the structure's order.", "The formation energy is relative to hcp Hf, antiferromagnetic δ-Mn (lower in r²SCAN than its usual form) and diamond Si.", "Our list of phases has no other structure of this formula, so none was compared.", "r²SCAN can give a metal moments that are too large, or that the real one lacks, and can choose the wrong order.", "r²SCAN's large moments on Mn made several metals' volumes over 5% too large in our tests."], "caution": "Some of these results are doubtful; see the notes after them.", "structure": {"cell": {"a": 8.638, "b": 9.88, "c": 8.424}, "sites": [["Hf", "4c", 0, 0.1212, 0.25], ["Mn", "8e", 0.22, 0, 0], ["Mn", "8f", 0, 0.1552, 0.5982], ["Mn", "8f", 0, 0.3854, 0.0771], ["Mn", "8g", 0.1523, 0.6238, 0.25], ["Mn", "8g", 0.2658, 0.867, 0.25], ["Si", "8d", 0.25, 0.25, 0]], "relaxed_in": "r²SCAN", "before_relaxation": {"source": "a calculated one from the Alexandria database", "space_group": "Cmcm", "cell": {"a": 8.138, "b": 9.476, "c": 8.013}, "sites": [["Hf", "4c", 0, 0.1282, 0.25], ["Mn", "8e", 0.2107, 0, 0], ["Mn", "8f", 0, 0.1725, 0.6047], ["Mn", "8f", 0, 0.3935, 0.0676], ["Mn", "8g", 0.1361, 0.6111, 0.25], ["Mn", "8g", 0.2478, 0.8791, 0.25], ["Si", "8d", 0.25, 0.25, 0]]}}, "values": {"formation_energy_eV_per_atom": -0.168, "energy_above_hull_meV_per_atom": 86, "cohesive_energy_eV_per_atom": 3.86, "band_gap_eV": 0.0, "states_at_fermi_level_per_eV_per_atom": 0.58, "unenhanced_sommerfeld_coefficient_mJ_per_K2_per_mol_of_atoms": 1.38, "density_g_per_cm3": 7.24, "volume_Å3_per_atom": 13.83, "magnetic_order": "ferrimagnetic", "kind_of_order_is_decided_in_this_method": false, "net_moment_μB_per_formula_unit": 4.19, "formation_energy_with_spin_orbit_eV_per_atom": -0.168, "band_gap_with_spin_orbit_eV": 0.0, "states_at_fermi_level_with_spin_orbit_per_eV_per_atom": 0.58, "dimensions_of_bonding": 3, "is_polar": false, "nearest_neighbours_Å": {"Mn–Si": 2.41, "Mn–Mn": 2.5, "Hf–Mn": 2.95}, "neighbours": {"Hf": "16 Mn at 2.95 to 3.40 Å and 4 Si at 3.27 Å", "Mn1": "2 Si at 2.48 Å, 8 Mn at 2.51 to 2.75 Å and 2 Hf at 3.08 Å [distorted icosahedron]", "Mn2": "2 Si at 2.50 Å, 8 Mn at 2.56 to 2.85 Å and 2 Hf at 2.95 and 3.02 Å [distorted icosahedron]", "Mn3 and Mn4": "11 Mn at 2.50 to 3.07 Å, 2 Si at 2.59 to 2.62 Å and 1 Hf at 2.99 to 3.00 Å", "Mn5": "2 Si at 2.41 Å, 8 Mn at 2.50 to 2.64 Å and 2 Hf at 3.16 and 3.40 Å [icosahedron]", "Si": "10 Mn at 2.41 to 2.62 Å and 2 Hf at 3.27 Å [icosahedron]"}, "lowest_mixture_of_other_formulas": [{"formula": "Mn", "share_of_atoms": 0.462}, {"formula": "Mn3Si", "space_group": "I4/mmm", "share_of_atoms": 0.308, "formation_energy_eV_per_atom": -0.283, "structure_is_from": "our own calculations"}, {"formula": "HfMnSi", "space_group": "Pnma", "share_of_atoms": 0.231, "formation_energy_eV_per_atom": -0.723, "structure_is_from": "the Materials Project"}], "energy_above_that_mixture_meV_per_atom": 86}, "notes_on_the_results": {"notes": ["The magnetic order is undecided, since the lowest states are too close to rank with confidence."]}, "run_times": {"relaxation_and_ground_state": ["The learned potential PET-OMat, first guess at the structure, which DFT may not use (26 atoms): 10 s on 4 vCPUs (AMD EPYC).", "r²SCAN single point, with its SCF unconverged (26 atoms, 32 k-points, spin-polarised): 13 min on 4 vCPUs (Intel Xeon).", "r²SCAN single point, 2 runs (26 atoms, spin-polarised): 95 s (96 k-points, light settings) and 5.8 min (32 k-points) on 16 vCPUs (Intel Xeon).", "r²SCAN relaxation, 12 runs (spin-polarised): from 61 s (26 atoms, 108 k-points, 3 steps) to 4.9 min (52 atoms, 54 k-points, 8 steps) on 16 vCPUs, summing to 30 min.", "r²SCAN single point, 102 runs (spin-polarised): from 9 s (26 atoms, 96 k-points, light settings) to 2.9 min (52 atoms, 48 k-points, light settings) on 16 vCPUs, summing to 97 min.", "r²SCAN single point with band energies (26 atoms, 256 k-points, bands at 123 k-points, spin-polarised): 1.7 min on 16 vCPUs (Intel Xeon).", "r²SCAN single point with density of states (26 atoms, 64 k-points, 512-point k-mesh for the density of states, spin-polarised): 41 s on 16 vCPUs (Intel Xeon).", "r²SCAN+SOC single point with density of states (26 atoms, 64 k-points, 512-point k-mesh for the density of states): 3.4 min on 16 vCPUs (Intel Xeon).", "Together these used 38 vCPU-hours."]}}